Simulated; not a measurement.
{"formula": "Ag3O2(SeO4)", "space_group": "Cmc2_1", "property": "relaxed structure and formation energy", "method": {"name": "r²SCAN", "program": "dft", "known_error": "On oxides and halides in our tests, it missed measured formation enthalpies by 0.07 eV per atom and volumes by 1% on average. Its competing phases and elements may have used any of our builds. Put on one zero, their energies agreed within 0.13 meV per atom in nine of ten, but about one magnetic run in fifty ended in another state."}, "notes": ["A learned potential took the relaxation's first steps, and DFT finished it. No distortion of lower symmetry was looked for, except any that an order of spins or orbitals brings, so the crystal may be unstable against one.", "The hull is built from a list of measured and predicted phases of these elements, in the same method. Most of those were relaxed by a learned potential and then loosely by DFT, which in a few left the potential's cell as it was.", "In our tests the cohesive energies of 22 transition metals missed by 0.4 eV per atom on average, and a compound carries its elements' errors in proportion.", "The states at the Fermi level are averaged over about 0.1 eV.", "A label such as Ag1 counts that element's sites, in the structure's order.", "The formation energy is relative to fcc Ag, trigonal Se and O₂ molecules.", "Our list of phases has no other structure of this formula, so none was compared.", "Without a U, r²SCAN can turn an insulating oxide or halide with moments into a metal.", "r²SCAN can give a metal moments that are too large, or that the real one lacks, and can choose the wrong order."], "caution": "Some of these results are doubtful; see the notes after them.", "values": {"formation_energy_eV_per_atom": -0.325, "energy_above_hull_meV_per_atom": 87, "cohesive_energy_eV_per_atom": 3.14, "band_gap_eV": 0.0, "states_at_fermi_level_per_eV_per_atom": 0.17, "unenhanced_sommerfeld_coefficient_mJ_per_K2_per_mol_of_atoms": 0.41, "density_g_per_cm3": 5.87, "volume_Å3_per_atom": 14.09, "magnetic_order": "antiferromagnetic", "kind_of_order_is_decided_in_this_method": true, "net_moment_μB_per_formula_unit": 0.0, "dimensions_of_bonding": 3, "is_polar": true, "nearest_neighbours_Å": {"Se–O": 1.64, "Ag–O": 2.03}, "neighbours": {"Ag1": "4 O (2 at 2.03 and 2 at 2.04 Å) [AgO₄ square]", "Ag2": "6 O at 2.24 to 2.57 Å", "Se": "4 O (1 at 1.64, 1 at 1.65 and 2 at 1.67 Å) [SeO₄ tetrahedron]", "O1 and O2": "1 Se at 1.64 to 1.65 Å and 2 Ag at 2.43 to 2.57 Å", "O3": "1 Se at 1.67 Å and 2 Ag at 2.28 and 2.38 Å", "O4": "4 Ag at 2.03 to 2.32 Å"}, "shortest_distances_of_other_pairs_Å": {"Ag–Ag": 2.91}, "lowest_mixture_of_other_formulas": [{"formula": "Ag2SeO4", "space_group": "Fddd", "share_of_atoms": 0.7, "formation_energy_eV_per_atom": -0.54, "structure_is_from": "the Materials Project"}, {"formula": "AgO", "space_group": "P2_1/c", "share_of_atoms": 0.2, "formation_energy_eV_per_atom": -0.156, "structure_is_from": "the Materials Project"}, {"formula": "O2", "space_group": "C2/m", "share_of_atoms": 0.1, "formation_energy_eV_per_atom": -0.028, "structure_is_from": "the Materials Project"}], "energy_above_that_mixture_meV_per_atom": 87}, "structure": {"cell": {"a": 8.808, "b": 11.22, "c": 5.705}, "sites": [["Ag", "4a", 0, 0.0248, 0], ["Ag", "8b", 0.2122, 0.3784, 0.017], ["Se", "4a", 0, 0.3376, 0.5055], ["O", "4a", 0, 0.2817, 0.7738], ["O", "4a", 0, 0.4835, 0.5062], ["O", "8b", 0.1528, 0.2878, 0.3627], ["O", "8b", 0.1606, 0.0131, 0.2537]], "relaxed_in": "r²SCAN", "before_relaxation": {"source": "a calculated one from the Alexandria database", "space_group": "Cmc2_1", "cell": {"a": 9.025, "b": 11.509, "c": 5.768}, "sites": [["Ag", "4a", 0, 0.0286, 0], ["Ag", "8b", 0.2137, 0.3797, 0.0101], ["Se", "4a", 0, 0.3375, 0.4899], ["O", "4a", 0, 0.2852, 0.7621], ["O", "4a", 0, 0.4822, 0.4809], ["O", "8b", 0.1521, 0.2859, 0.3478], ["O", "8b", 0.1608, 0.0105, 0.2537]]}}, "notes_on_the_results": {"notes": ["In a separate calculation of its elastic constants at 0 K, a strain lowered the structure's energy, so it came out mechanically unstable. These values are for it undistorted.", "Through its 4 O, Ag1 shares edges with 4 Ag, and corners with 4 Ag (Ag–O–Ag 127 to 143°). Through its 6 O, Ag2 shares edges with 2 Ag, and corners with 6 Ag (Ag–O–Ag 120 to 143°) and 4 Se. Through its 4 O, Se shares corners with 8 Ag.", "It has no gap, as the valence and conduction bands overlap, by at least 0.26 eV."]}, "run_times": {"relaxation_and_ground_state": ["The learned potential PET-MAD, first guess at the structure, which DFT may not use (20 atoms): 13 s on 4 vCPUs (AMD EPYC).", "r²SCAN single point, 4 runs (20 atoms): from 19 s (72 k-points, light settings) to 49 s (36 k-points, spin-polarised) on 4 vCPUs (AMD EPYC), summing to 2.2 min.", "r²SCAN single point, 7 runs: from 15 s (20 atoms, 72 k-points, spin-polarised, light settings) to 46 s (20 atoms, 288 k-points, spin-polarised) on 16 vCPUs (AMD EPYC), summing to 3.0 min.", "r²SCAN relaxation (20 atoms, 160 k-points, 7 steps): 35 s on 16 vCPUs (AMD EPYC).", "r²SCAN single point with band energies, 3 runs (20 atoms, 288 k-points, spin-polarised): from 64 s (bands at 16 k-points) to 1.8 min (bands at 215 k-points) on 16 vCPUs (AMD EPYC), summing to 3.9 min.", "Together these used 2.2 vCPU-hours."]}}